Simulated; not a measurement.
{"formula": "(NH4)(N3O4)", "space_group": "P2_1/c", "property": "electric field gradients and quadrupole couplings", "method": {"name": "r²SCAN+rVV10", "program": "dft", "known_error": "In our tests on 74 crystals, 83 quadrupole couplings of various elements lay typically 10% from the measured ones, and within 25% four times in five, though small ones can be far off."}, "notes": ["The gradients are for atoms at rest. Vzz is the tensor's principal value of largest size. A coupling is the size of eQVzz/h, for the isotope's tabulated quadrupole moment Q (Stone, IAEA, INDC(NDS)-0833, 2021). A site's number counts its element's sites in the structure's order.", "Our tests had no ²H, and no ¹⁴N in a molecule. Where water or a CH₃, NH₃ or NH₄ group turns, a measured coupling is an average, and can be far smaller.", "The remaining notes are on the crystal's structure and ground state.", "In a crystal of molecules, the gap in r²SCAN+rVV10 was typically 35 to 45% narrower than by G₀W₀ in our tests."], "caution": "Some of these results are doubtful; see the notes after them.", "values": {"sites": {"N1": {"Vzz_1e21_V_per_m2": -1.26, "asymmetry": 0.25, "Vzz_axis": "at 80° to its shortest bond (to O)", "isotope": "14N", "quadrupole_coupling_size_MHz": 0.623, "highest_NQR_line_MHz": 0.506}, "N2": {"Vzz_1e21_V_per_m2": -0.36, "asymmetry": 0.3, "Vzz_axis": "towards a neighbouring H", "isotope": "14N", "quadrupole_coupling_size_MHz": 0.177, "highest_NQR_line_MHz": 0.146}, "N3": {"Vzz_1e21_V_per_m2": 11.2, "asymmetry": 0.41, "Vzz_axis": "at 33° to its shortest bond (to N)", "isotope": "14N", "quadrupole_coupling_size_MHz": 5.54, "highest_NQR_line_MHz": 4.72}, "N4": {"Vzz_1e21_V_per_m2": -1.12, "asymmetry": 0.1, "Vzz_axis": "at 73° to its shortest bond (to O)", "isotope": "14N", "quadrupole_coupling_size_MHz": 0.554, "highest_NQR_line_MHz": 0.43}, "H1": {"Vzz_1e21_V_per_m2": 3.04, "asymmetry": 0.01, "isotope": "2H", "quadrupole_coupling_size_MHz": 0.21, "highest_NQR_line_MHz": 0.158}, "H2": {"Vzz_1e21_V_per_m2": 2.85, "asymmetry": 0.01, "isotope": "2H", "quadrupole_coupling_size_MHz": 0.197, "highest_NQR_line_MHz": 0.148}, "H3": {"Vzz_1e21_V_per_m2": 2.97, "asymmetry": 0.01, "isotope": "2H", "quadrupole_coupling_size_MHz": 0.205, "highest_NQR_line_MHz": 0.154}, "H4": {"Vzz_1e21_V_per_m2": 3.01, "asymmetry": 0.02, "isotope": "2H", "quadrupole_coupling_size_MHz": 0.208, "highest_NQR_line_MHz": 0.157}, "O1": {"Vzz_1e21_V_per_m2": -20.5, "asymmetry": 0.98, "isotope": "17O", "quadrupole_coupling_size_MHz": 12.7, "highest_NQR_line_MHz": 3.37}, "O2": {"Vzz_1e21_V_per_m2": 20.5, "asymmetry": 0.95, "isotope": "17O", "quadrupole_coupling_size_MHz": 12.7, "highest_NQR_line_MHz": 3.38}, "O3": {"Vzz_1e21_V_per_m2": -21.2, "asymmetry": 0.87, "isotope": "17O", "quadrupole_coupling_size_MHz": 13.1, "highest_NQR_line_MHz": 3.54}, "O4": {"Vzz_1e21_V_per_m2": 21.1, "asymmetry": 0.77, "isotope": "17O", "quadrupole_coupling_size_MHz": 13.1, "highest_NQR_line_MHz": 3.58}}}, "structure": {"cell": {"a": 6.939, "b": 11.337, "c": 5.503, "beta": 100.45}, "sites": [["N", "4e", 0.099, 0.1238, 0.1009], ["N", "4e", 0.2693, 0.6205, 0.9652], ["N", "4e", 0.2961, 0.1052, 0.1407], ["N", "4e", 0.3816, 0.1295, 0.9436], ["H", "4e", 0.1715, 0.6884, 0.9633], ["H", "4e", 0.191, 0.5437, 0.9246], ["H", "4e", 0.3543, 0.6164, 0.1383], ["H", "4e", 0.3528, 0.6343, 0.8319], ["O", "4e", 0.0151, 0.1948, 0.9489], ["O", "4e", 0.0145, 0.0691, 0.2459], ["O", "4e", 0.2974, 0.1301, 0.7283], ["O", "4e", 0.436, 0.6418, 0.4974]], "relaxed_in": "r²SCAN+rVV10", "starting_structure": "a measured one from the Crystallography Open Database"}, "ground_state": {"method": "r²SCAN+rVV10", "program": "dft", "energy_above_hull_meV_per_atom": 327, "magnetic_order": "none"}, "notes_on_the_results": {"notes": ["By Löwdin's projections, N1's p orbital along the axis of Vzz holds 1.13 electrons, and the two across it 1.03 each on average; N3's p orbital along the axis of Vzz holds 0.90 electrons, and the two across it 1.42 each on average; N4's p orbital along the axis of Vzz holds 1.13 electrons, and the two across it 1.03 each on average. These counts move charge from anions to cations, so they compare only between sites with like neighbours, and to about 0.03 electron. In our tests such counts followed large changes of a gradient, but not always those of about 10%.", "Where the asymmetry is near 1, Vzz's sign and axis say little.", "The remaining notes are on the crystal's structure and ground state.", "Its volume ends 5% smaller than in the measured structure from which it began. The calculation leaves out thermal and zero-point expansion."]}, "run_times": {"this_property": ["r²SCAN+rVV10 single point with electric field gradients (48 atoms, 108 k-points): 28 s on 16 vCPUs (Intel Xeon).", "r²SCAN+rVV10 single point (48 atoms, 108 k-points): 32 s on 16 vCPUs (Intel Xeon).", "Together these used 16 vCPU-minutes."]}}